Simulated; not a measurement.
{"formula": "Yb2RhOsO6", "space_group": "C2/m", "property": "Bader charges", "method": {"name": "r²SCAN, with Bader's analysis of the density", "program": "our DFT code", "known_error": "In our tests on over 100 crystals, our DFT code's and VASP's mean charges of an element differed by 0.01 e in the median, and by about 0.3 e at most, in perchlorates, where our DFT code's match a calculation with all the electrons."}, "notes": ["A Bader charge is not an oxidation state: in a salt it's usually smaller, and in an alloy it also counts how the atoms share the space.", "Our own script averages the atoms' charges, and gives any maximum of the density on a bond between two like atoms of a non-metal or metalloid to those atoms.", "Electrons between the atoms, as in an electride, count as an atom's unless the density has a maximum there.", "The values leave out spin–orbit coupling.", "The remaining notes are on the crystal's structure and ground state.", "r²SCAN binds trivalent Yb too weakly, by about 0.6 eV for each Yb atom beyond its usual error, and divalent YbCl₂ by 0.4, in our tests against measurement. It also puts Yb's filled 4f levels too high, which narrows the gap of a compound of divalent Yb or closes it.", "The magnetic orders were compared without spin–orbit coupling, which is strong on Os, and can change which is lowest.", "r²SCAN can give a metal moments that are too large, or that the real one lacks, and can choose the wrong order."], "caution": "The crystal's structure or ground state is in some doubt; see the notes after the results.", "structure": {"cell": {"a": 9.522, "b": 5.406, "c": 5.506, "beta": 124.41}, "sites": [["Yb", "4i", 0.2502, 0, 0.7245], ["Rh", "2a", 0, 0, 0], ["Os", "2d", 0, 0.5, 0.5], ["O", "4i", 0.2564, 0, 0.1348], ["O", "8j", 0.0732, 0.2489, 0.3308]], "relaxed_in": "r²SCAN", "starting_structure": "a calculated one from the Alexandria database"}, "values": {"mean_charges_e": {"Yb": 1.95, "Rh": 1.28, "Os": 1.96, "O": -1.19}, "mean_basin_volumes_Å3": {"Yb": 13.2, "Rh": 12.2, "Os": 11.6, "O": 11.1}}, "ground_state": {"method": "r²SCAN", "program": "our DFT code", "energy_above_hull_meV_per_atom": 146, "magnetic_order": "ferromagnetic"}, "notes_on_the_results": {"notes": ["The remaining notes are on the crystal's structure and ground state.", "With an open 4f shell on Yb, the crystal may really have a gap: in our tests r²SCAN left none in NaYbS₂, to which HSE06 gave 2.2 eV."]}, "run_times": {"this_property": ["Our DFT code, r²SCAN single point with Bader charges (10 atoms, 810 k-points, spin-polarised): 60 s on 16 vCPUs (AMD EPYC)."]}}